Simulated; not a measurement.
{"material": "LaScO₃/La₀.₅Y₀.₅Sc₀.₅In₀.₅O₃ on KTaO₃(001)", "family": "junctions of perovskite oxides", "design": {"substrate": "KTaO3", "face": "001", "first": "LaScO3", "second": "La0.5Y0.5Sc0.5In0.5O3"}, "junction": "LaScO₃/La₀.₅Y₀.₅Sc₀.₅In₀.₅O₃ on KTaO₃(001)", "structure": "perovskite", "substrate": "KTaO₃", "face": "(001)", "method": {"program": "dft", "version": "0.2.0 for most permittivities and relaxations of superlattices", "settings": "PAW at 520 eV. Each layer is relaxed in r²SCAN as a strained bulk crystal. Its band edges are those of a dielectric-dependent hybrid, which is PBE0 with its share of exact exchange set once to the inverse of the layer's electronic permittivity in r²SCAN. r²SCAN adds the shifts from a finer k-mesh and from spin–orbit coupling. The potentials at the atoms of an r²SCAN superlattice line up the two layers, whose middles are held while the interfaces relax, and the barriers are the mean of its two interfaces'."}, "check_against_measurements": {"summary": "The barrier for holes was compared with five measured junctions (Schafranek et al., 2011; Treske et al., 2015; Baniecki et al., 2017; Kim et al., 2019; Hoffmann et al., 2026), which are too few for a verdict. Two of the five are photoemission values that their authors think 0.3 and 0.4 eV too small, and two more junctions were left out since laboratories disagree. Its mean error was 0.58 eV in a value, more than the measured values' mean size of 0.34 eV, and 0.43 eV in a change between two junctions, which beats predicting no change (0.73 eV) only through one of the five. Two barriers calculated as 1.1 eV were measured as 0.16 and 0.30 eV, and one calculated as −0.54 eV as 0.15 eV. HSE06, which hadn't been chosen beforehand, did better on the same five, with 0.37 eV in a value and 0.16 eV in a change. The barrier for electrons did worse than predicting no change, with a mean error of 1.2 eV on six junctions, whose values were derived from valence offsets and gaps, or from tunnelling fits that their authors call underestimates (Kim et al., 2017 and 2019; Cho et al., 2021). Alloys and the gaps are unchecked.", "properties": {"barrier for holes": {"bar": "missed, with too few cases, an error in a change of 0.43 eV, against a bar of 0.35 and 0.73 for predicting no change, and an error in a value of 0.58 eV, against a bar of 0.17", "least_change_taken_as_resolved": "0.75 eV"}}, "failed": {"barrier for electrons": "an error in a change of 0.83 eV, against a bar of 0.13 and 0.27 for predicting no change"}}, "warnings": "An alloy is one small ordered cell, the interfaces are undoped, and the atoms don't vibrate. Whether a layer could be grown, or would relax its strain, separate or take another structure, is untested. Each bulk layer keeps a centre of inversion, so a ferroelectric is calculated unpolarised. The superlattice's free planes can polarise. In five junctions with a titanate, barring their moves in the plane changed the r²SCAN line-up by up to 0.05 eV. Relaxed in the DFT code's r²SCAN, eleven alloys' lattice constants lay from 0.1% below to 0.8% above the interpolated ones, so an alloy's strains can be out by that much. Two B cations in equal amounts are in rock-salt order, whose gap may be far from a random alloy's. The layers share an AO plane at one interface and a BO₂ plane at the other, and the barriers are the mean of the two. Those planes leave no charge even where the cations' valences differ, so any electron gas is left out.", "definitions": "The barrier for electrons is the second layer's conduction edge less the first's, and that for holes is the first's valence edge less the second's. Of the four methods, the last is the result, and the only one that the check against measurements speaks of. The substrate only sets the lattice in the plane. Strain is positive under tension, against a lattice that in an alloy is interpolated linearly between calculated ones.", "barriers_from_the_first_layer_into_the_second_eV": {"r²SCAN": {"electrons": 0.517, "holes": -0.087}, "HSE06": {"electrons": 0.156, "holes": -0.072}, "dielectric-dependent hybrid": {"electrons": 0.216, "holes": 0.005}, "that hybrid with spin–orbit coupling": {"electrons": 0.214, "holes": 0.008}}, "calculated_alignment": "between straddling and staggered, as one barrier is under 0.1 eV", "layers": [{"material": "LaScO₃", "is_an_ordered_model_of_an_alloy": false, "strains_along_the_cell_vectors_in_the_plane_percent": [-1.57, -1.57], "principal_strains_in_the_plane_percent": [-1.57, -1.57], "strain_along_the_growth_percent": 1.23, "mean_bonds_A": {"Sc–O": 2.09}, "mean_B_O_B_angles_degrees": {"in the plane": 148.6, "across the plane": 149.7}, "electronic_permittivity_r2scan": 4.65, "share_of_exact_exchange": 0.215, "orbitals_of_the_edges_r2scan": {"valence": {"O 2p": 0.959, "La 5p": 0.011, "La 5d": 0.019, "La 4f": 0.006}, "conduction": {"O 2p": 0.025, "Sc 3d": 0.631, "La 5d": 0.108, "La 4f": 0.235}}, "gap_eV": {"r²SCAN": 4.479, "HSE06": 5.815, "dielectric-dependent hybrid": 6.201, "that hybrid with spin–orbit coupling": 6.2}, "structure_before_relaxing_A": {"symbols": ["O", "O", "O", "O", "O", "O", "O", "O", "O", "O", "O", "O", "Sc", "Sc", "Sc", "Sc", "La", "La", "La", "La"], "cell": [[5.643, 0.0, 0.0], [0.0, 5.643, 0.0], [0.0, 0.0, 8.184333]], "positions": [[1.269675, 1.551825, -0.204626], [4.091175, 1.269675, 0.204626], [1.551825, 4.373325, -0.204626], [4.373325, 4.091175, 0.204626], [0.282126, 0.0, 2.046083], [2.539374, 2.8215, 2.046083], [1.269675, 1.551825, 4.296792], [4.091175, 1.269675, 3.887541], [1.551825, 4.373325, 4.296792], [4.373325, 4.091175, 3.887541], [-0.282126, 0.0, 6.13825], [3.103626, 2.8215, 6.13825], [0.0, 0.0, 0.0], [2.8215, 2.8215, 0.0], [0.0, 0.0, 4.092167], [2.8215, 2.8215, 4.092167], [2.8215, 0.0, 2.046083], [0.0, 2.8215, 2.046083], [2.8215, 0.0, 6.13825], [0.0, 2.8215, 6.13825]]}, "structure_after_relaxing_A": {"symbols": ["O", "O", "O", "O", "O", "O", "O", "O", "O", "O", "O", "O", "Sc", "Sc", "Sc", "Sc", "La", "La", "La", "La"], "cell": [[5.643, 0.0, 0.0], [0.0, 5.643, 0.0], [0.0, 0.0, 8.206752]], "positions": [[1.155121, 1.67032, 7.780902], [3.976621, 1.15118, 0.42585], [1.666379, 4.49182, 7.780902], [4.487879, 3.97268, 0.42585], [0.534611, 0.151679, 2.051688], [2.286889, 2.973179, 2.051688], [1.155121, 1.67032, 4.529226], [3.976621, 1.15118, 3.677526], [1.666379, 4.49182, 4.529226], [4.487879, 3.97268, 3.677526], [5.108389, -0.151679, 6.155064], [3.356111, 2.669821, 6.155064], [0.0, 0.0, 0.0], [2.8215, 2.8215, 0.0], [0.0, 0.0, 4.103376], [2.8215, 2.8215, 4.103376], [2.881325, -0.216637, 2.051688], [-0.059825, 2.604863, 2.051688], [2.761675, 0.216637, 6.155064], [0.059825, 3.038137, 6.155064]]}}, {"material": "La₀.₅Y₀.₅Sc₀.₅In₀.₅O₃", "is_an_ordered_model_of_an_alloy": true, "strains_along_the_cell_vectors_in_the_plane_percent": [-1.09, -1.09], "principal_strains_in_the_plane_percent": [-1.09, -1.09], "strain_along_the_growth_percent": 1.5, "mean_bonds_A": {"In–O": 2.161, "Sc–O": 2.097}, "mean_B_O_B_angles_degrees": {"in the plane": 142.7, "across the plane": 140.9}, "electronic_permittivity_r2scan": 4.38, "share_of_exact_exchange": 0.228, "orbitals_of_the_edges_r2scan": {"valence": {"O 2p": 0.944, "In 4d": 0.017, "La 5p": 0.018, "La 5d": 0.009}, "conduction": {"O 2s": 0.027, "O 2p": 0.048, "In 5p": 0.042, "Sc 3d": 0.394, "La 5d": 0.144, "La 4f": 0.234, "Y 4d": 0.105}}, "gap_eV": {"r²SCAN": 4.909, "HSE06": 5.898, "dielectric-dependent hybrid": 6.422, "that hybrid with spin–orbit coupling": 6.422}, "structure_before_relaxing_A": {"symbols": ["O", "O", "O", "O", "O", "O", "O", "O", "O", "O", "O", "O", "In", "Sc", "Sc", "In", "La", "Y", "La", "Y"], "cell": [[5.643, 0.0, 0.0], [0.0, 5.643, 0.0], [0.0, 0.0, 8.122076]], "positions": [[1.269675, 1.551825, -0.203029], [4.091175, 1.269675, 0.203029], [1.551825, 4.373325, -0.203029], [4.373325, 4.091175, 0.203029], [0.282182, 0.0, 2.030519], [2.539318, 2.8215, 2.030519], [1.269675, 1.551825, 4.264067], [4.091175, 1.269675, 3.858009], [1.551825, 4.373325, 4.264067], [4.373325, 4.091175, 3.858009], [-0.282182, 0.0, 6.091557], [3.103682, 2.8215, 6.091557], [0.0, 0.0, 0.0], [2.8215, 2.8215, 0.0], [0.0, 0.0, 4.061038], [2.8215, 2.8215, 4.061038], [2.8215, 0.0, 2.030519], [0.0, 2.8215, 2.030519], [2.8215, 0.0, 6.091557], [0.0, 2.8215, 6.091557]]}, "structure_after_relaxing_A": {"symbols": ["O", "O", "O", "O", "O", "O", "O", "O", "O", "O", "O", "O", "In", "Sc", "Sc", "In", "La", "Y", "La", "Y"], "cell": [[5.643, 0.0, 0.0], [0.0, 5.643, 0.0], [-0.013667, 0.011024, 8.189723]], "positions": [[1.110647, 1.755428, 7.632221], [3.934925, 1.164774, 0.512112], [1.694409, 4.489251, 7.677611], [4.518687, 3.898596, 0.557502], [0.581364, 0.340993, 2.088236], [2.063655, 3.018442, 2.004494], [1.06028, 1.721131, 4.668033], [3.961601, 1.116198, 3.629736], [1.667732, 4.537826, 4.559987], [4.569053, 3.932894, 3.52169], [5.04797, -0.329969, 6.101487], [3.565678, 2.635582, 6.185229], [-0.0, 0.0, 0.0], [2.8215, 2.8215, 0.0], [-0.006833, 0.005512, 4.094861], [2.814667, 2.827012, 4.094861], [2.876798, -0.271387, 2.05755], [-0.118773, 2.530167, 2.039585], [2.752536, 0.282411, 6.132173], [0.105106, 3.123857, 6.150138]]}}], "superlattice": {"thicknesses_A": {"La₀.₅Y₀.₅Sc₀.₅In₀.₅O₃": 22.5, "LaScO₃": 26.7}, "atoms_held": [1, 3, 6, 8, 11, 14, 17, 20, 23, 26, 29, 31, 34, 36, 39, 42, 45, 48, 51, 53, 56, 59, 63, 66, 70, 73, 76, 79, 82, 85, 89, 92, 95, 98, 102, 105, 108, 111, 115, 118], "structure_before_relaxing_A": {"symbols": ["O", "O", "O", "O", "O", "O", "O", "O", "O", "O", "O", "O", "O", "O", "O", "O", "O", "O", "O", "O", "O", "O", "O", "O", "O", "O", "O", "O", "O", "O", "O", "O", "O", "In", "In", "In", "Sc", "Sc", "Sc", "Sc", "Sc", "In", "In", "In", "La", "La", "La", "Y", "Y", "Y", "La", "La", "Y", "Y", "Y", "O", "O", "O", "O", "O", "O", "O", "O", "O", "O", "O", "O", "O", "O", "O", "O", "O", "O", "O", "O", "O", "O", "O", "O", "O", "O", "O", "O", "O", "O", "O", "O", "O", "O", "O", "O", "O", "O", "O", "Sc", "Sc", "Sc", "Sc", "Sc", "Sc", "Sc", "Sc", "Sc", "Sc", "Sc", "Sc", "Sc", "La", "La", "La", "La", "La", "La", "La", "La", "La", "La", "La", "La", "La"], "cell": [[5.643, 0.0, 0.0], [0.0, 5.643, 0.0], [-0.037584, 0.030316, 49.193682]], "positions": [[1.08673, 1.77472, 48.63618], [1.110647, 1.755428, 7.632221], [1.09698, 1.766452, 15.821944], [3.921258, 1.175798, 8.701835], [3.907591, 1.186822, 16.891558], [1.670492, 4.508543, 48.68157], [1.694409, 4.489251, 7.677611], [1.680742, 4.500275, 15.867334], [4.50502, 3.90962, 8.747225], [4.491353, 3.920644, 16.936948], [0.581364, 0.340993, 2.088236], [0.567697, 0.352017, 10.277959], [0.55403, 0.363041, 18.467682], [2.063655, 3.018442, 2.004494], [2.049988, 3.029466, 10.194217], [2.036321, 3.04049, 18.38394], [1.06028, 1.721131, 4.668033], [1.046613, 1.732155, 12.857756], [1.032946, 1.743179, 21.047479], [3.961601, 1.116198, 3.629736], [3.947934, 1.127222, 11.819459], [3.934267, 1.138246, 20.009182], [1.667732, 4.537826, 4.559987], [1.654065, 4.54885, 12.74971], [1.640398, 4.559874, 20.939433], [4.569053, 3.932894, 3.52169], [4.555386, 3.943918, 11.711413], [4.541719, 3.954942, 19.901136], [5.04797, 5.313031, 6.101487], [5.034303, 5.324055, 14.29121], [3.565678, 2.635582, 6.185229], [3.552011, 2.646606, 14.374952], [3.538344, 2.65763, 22.564675], [-0.0, -0.0, 0.0], [5.629333, 0.011024, 8.189723], [5.615666, 0.022048, 16.379446], [2.807833, 2.832524, 8.189723], [2.794166, 2.843548, 16.379446], [5.636167, 0.005512, 4.094861], [5.6225, 0.016536, 12.284584], [5.608833, 0.02756, 20.474307], [2.814667, 2.827012, 4.094861], [2.801, 2.838036, 12.284584], [2.787333, 2.84906, 20.474307], [2.876798, 5.371613, 2.05755], [2.863131, 5.382637, 10.247273], [2.849464, 5.393661, 18.436996], [5.524227, 2.530167, 2.039585], [5.51056, 2.541191, 10.229308], [5.496893, 2.552215, 18.419031], [2.752536, 0.282411, 6.132173], [2.738869, 0.293435, 14.321896], [0.105106, 3.123857, 6.150138], [0.091439, 3.134881, 14.339861], [0.077772, 3.145905, 22.529584], [1.117537, 1.700636, 24.147576], [1.117537, 1.700636, 32.354328], [1.117537, 1.700636, 40.56108], [3.939037, 1.181496, 24.999276], [3.939037, 1.181496, 33.206028], [3.939037, 1.181496, 41.41278], [3.976621, 1.15118, 0.42585], [1.628795, 4.522136, 24.147576], [1.628795, 4.522136, 32.354328], [1.628795, 4.522136, 40.56108], [4.450295, 4.002996, 24.999276], [4.450295, 4.002996, 33.206028], [4.450295, 4.002996, 41.41278], [4.487879, 3.97268, 0.42585], [0.497027, 0.181995, 26.625114], [0.497027, 0.181995, 34.831866], [0.497027, 0.181995, 43.038618], [2.249305, 3.003495, 26.625114], [2.249305, 3.003495, 34.831866], [2.249305, 3.003495, 43.038618], [1.117537, 1.700636, 29.102652], [1.117537, 1.700636, 37.309404], [1.117537, 1.700636, 45.516156], [3.939037, 1.181496, 28.250952], [3.939037, 1.181496, 36.457704], [3.939037, 1.181496, 44.664456], [1.628795, 4.522136, 29.102652], [1.628795, 4.522136, 37.309404], [1.628795, 4.522136, 45.516156], [4.450295, 4.002996, 28.250952], [4.450295, 4.002996, 36.457704], [4.450295, 4.002996, 44.664456], [5.070805, 5.521637, 22.521738], [5.070805, 5.521637, 30.72849], [5.070805, 5.521637, 38.935242], [5.070805, 5.521637, 47.141994], [3.318527, 2.700137, 30.72849], [3.318527, 2.700137, 38.935242], [3.318527, 2.700137, 47.141994], [5.605416, 0.030316, 24.573426], [5.605416, 0.030316, 32.780178], [5.605416, 0.030316, 40.98693], [2.783916, 2.851816, 24.573426], [2.783916, 2.851816, 32.780178], [2.783916, 2.851816, 40.98693], [2.8215, 2.8215, -0.0], [5.605416, 0.030316, 28.676802], [5.605416, 0.030316, 36.883554], [5.605416, 0.030316, 45.090306], [2.783916, 2.851816, 28.676802], [2.783916, 2.851816, 36.883554], [2.783916, 2.851816, 45.090306], [2.843741, 5.456679, 26.625114], [2.843741, 5.456679, 34.831866], [2.843741, 5.456679, 43.038618], [5.545591, 2.635179, 26.625114], [5.545591, 2.635179, 34.831866], [5.545591, 2.635179, 43.038618], [2.724091, 0.246953, 22.521738], [2.724091, 0.246953, 30.72849], [2.724091, 0.246953, 38.935242], [2.724091, 0.246953, 47.141994], [0.022241, 3.068453, 30.72849], [0.022241, 3.068453, 38.935242], [0.022241, 3.068453, 47.141994]]}, "structure_after_relaxing_A": {"symbols": ["O", "O", "O", "O", "O", "O", "O", "O", "O", "O", "O", "O", "O", "O", "O", "O", "O", "O", "O", "O", "O", "O", "O", "O", "O", "O", "O", "O", "O", "O", "O", "O", "O", "In", "In", "In", "Sc", "Sc", "Sc", "Sc", "Sc", "In", "In", "In", "La", "La", "La", "Y", "Y", "Y", "La", "La", "Y", "Y", "Y", "O", "O", "O", "O", "O", "O", "O", "O", "O", "O", "O", "O", "O", "O", "O", "O", "O", "O", "O", "O", "O", "O", "O", "O", "O", "O", "O", "O", "O", "O", "O", "O", "O", "O", "O", "O", "O", "O", "O", "Sc", "Sc", "Sc", "Sc", "Sc", "Sc", "Sc", "Sc", "Sc", "Sc", "Sc", "Sc", "Sc", "La", "La", "La", "La", "La", "La", "La", "La", "La", "La", "La", "La", "La"], "cell": [[5.643, 0.0, 0.0], [0.0, 5.643, 0.0], [-0.037584, 0.030316, 49.193682]], "positions": [[1.157672, 1.708533, 48.697091], [1.110647, 1.755428, 7.632221], [1.097786, 1.763956, 15.822881], [3.921258, 1.175798, 8.701835], [3.909882, 1.190623, 16.902479], [1.724408, 4.54007, 48.743243], [1.694409, 4.489251, 7.677611], [1.676954, 4.498267, 15.867592], [4.50502, 3.90962, 8.747225], [4.485927, 3.924167, 16.945724], [0.590954, 0.334845, 2.121644], [0.567697, 0.352017, 10.277959], [0.556696, 0.365474, 18.481033], [2.063218, 3.021103, 2.018621], [2.049988, 3.029466, 10.194217], [2.028635, 3.042448, 18.392917], [1.05177, 1.723442, 4.672302], [1.046613, 1.732155, 12.857756], [1.038179, 1.733813, 21.082317], [3.958503, 1.121827, 3.630657], [3.947934, 1.127222, 11.819459], [3.938518, 1.14349, 20.012979], [1.650821, 4.528755, 4.584112], [1.654065, 4.54885, 12.74971], [1.627029, 4.549345, 20.975452], [4.551928, 3.944391, 3.513353], [4.555386, 3.943918, 11.711413], [4.534441, 3.958993, 19.913265], [5.03894, 5.312127, 6.109079], [5.034303, 5.324055, 14.29121], [3.565096, 2.63624, 6.187191], [3.552011, 2.646606, 14.374952], [3.524806, 2.670032, 22.559611], [0.02143, -0.018873, 0.039381], [5.629333, 0.011024, 8.189723], [5.615961, 0.021999, 16.387162], [2.807833, 2.832524, 8.189723], [2.790292, 2.84375, 16.38474], [5.630476, 0.004132, 4.107661], [5.6225, 0.016536, 12.284584], [5.60617, 0.029599, 20.494779], [2.808952, 2.831781, 4.102346], [2.801, 2.838036, 12.284584], [2.778263, 2.843545, 20.483089], [2.879198, 5.381061, 2.045089], [2.863131, 5.382637, 10.247273], [2.849732, 5.394698, 18.448608], [5.518831, 2.519426, 2.063811], [5.51056, 2.541191, 10.229308], [5.485434, 2.551894, 18.429323], [2.750599, 0.28433, 6.134203], [2.738869, 0.293435, 14.321896], [0.107438, 3.126515, 6.158463], [0.091439, 3.134881, 14.339861], [0.075962, 3.150466, 22.551548], [1.059217, 1.750245, 24.065958], [1.117537, 1.700636, 32.354328], [1.117347, 1.7011, 40.55894], [3.893107, 1.156059, 24.985894], [3.939037, 1.181496, 33.206028], [3.93768, 1.178523, 41.404045], [3.990878, 1.193887, 0.534074], [1.579747, 4.48899, 24.088524], [1.628795, 4.522136, 32.354328], [1.630809, 4.52299, 40.560877], [4.425558, 4.019843, 25.032198], [4.450295, 4.002996, 33.206028], [4.453351, 4.000035, 41.404515], [4.548654, 3.879739, 0.531638], [0.497556, 0.194488, 26.597025], [0.497027, 0.181995, 34.831866], [0.494532, 0.182139, 43.029409], [2.246406, 2.995765, 26.608973], [2.249305, 3.003495, 34.831866], [2.252755, 3.001367, 43.030911], [1.122788, 1.698188, 29.099264], [1.117537, 1.700636, 37.309404], [1.11519, 1.704954, 45.496567], [3.94279, 1.178855, 28.250113], [3.939037, 1.181496, 36.457704], [3.935724, 1.180774, 44.656509], [1.636659, 4.524763, 29.086752], [1.628795, 4.522136, 37.309404], [1.629406, 4.523854, 45.4878], [4.457673, 3.999005, 28.246749], [4.450295, 4.002996, 36.457704], [4.447584, 4.00531, 44.644863], [5.030039, 5.359113, 22.512673], [5.075475, 5.520324, 30.721894], [5.070805, 5.521637, 38.935242], [5.056224, 5.499853, 47.116142], [3.318676, 2.700296, 30.72435], [3.318527, 2.700137, 38.935242], [3.338457, 2.696462, 47.143421], [5.582479, 0.039675, 24.537197], [5.605416, 0.030316, 32.780178], [5.604512, 0.02992, 40.981384], [2.794286, 2.860473, 24.546345], [2.783916, 2.851816, 32.780178], [2.785877, 2.850698, 40.982655], [2.811719, 2.811379, 0.024495], [5.610268, 0.031504, 28.665024], [5.605416, 0.030316, 36.883554], [5.602733, 0.029094, 45.073901], [2.786384, 2.847413, 28.668002], [2.783916, 2.851816, 36.883554], [2.789612, 2.856381, 45.081636], [2.845947, 5.447668, 26.636467], [2.843741, 5.456679, 34.831866], [2.841122, 5.454997, 43.026798], [5.547425, 2.639234, 26.604427], [5.545591, 2.635179, 34.831866], [5.551158, 2.635172, 43.030278], [2.721145, 0.286094, 22.554189], [2.726421, 0.245502, 30.725801], [2.724091, 0.246953, 38.935242], [2.720335, 0.263933, 47.093227], [0.022714, 3.067541, 30.722077], [0.022241, 3.068453, 38.935242], [0.027643, 3.069385, 47.134216]]}}, "run_times": ["r²SCAN relaxation of a strained layer in the DFT code, 4 runs (20 atoms): 51 to 124 s each on 16 vCPUs (AMD EPYC, Intel Xeon).", "r²SCAN bands and permittivity of a strained layer in the DFT code, 2 runs (20 atoms): 118 to 179 s each on 16 vCPUs (AMD EPYC, Intel Xeon).", "r²SCAN, HSE06, dielectric-dependent hybrid and spin–orbit levels of a strained layer in the DFT code, 2 runs (20 atoms): 152 to 239 s each on 16 vCPUs (AMD EPYC).", "r²SCAN relaxation of the superlattice (120 atoms): 230 s on 16 vCPUs (AMD EPYC)."]}